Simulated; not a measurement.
{"formula": "AgMg2GaS4", "space_group": "I-42m", "property": "point defect", "of": {"defect": "Mg on Ga's site"}, "method": {"name": "r²SCAN supercell at one k-point, searched from several starting structures in PBEsol, corrected for its size, and set against HSE06's band edges", "program": "VASP 6.6.1, with our DFT code for the band edges and the permittivity, and pydefect 0.10.1 for the correction", "known_error": "This sort of defect wasn't checked systematically, but donors' levels deeper than 0.1 eV were 0.4 eV from measured ones on average, and anion vacancies' 0.6 eV; formation energies were 0.5 eV off for Schottky and Frenkel pairs, nearly all in halides, and a like calculation of neutral oxygen vacancies was 0.8 eV off."}, "notes": ["The remaining notes are on the crystal's structure and ground state.", "r²SCAN puts Cu's and Ag's filled d levels too high, so such a compound's gap is typically 0.6 to 1.1 eV too narrow, and can close."], "caution": "Some of these results are doubtful; see the notes after them.", "values": {"host_band_gap_eV": 3.27, "stable_charges": [0, -1], "further_charges_may_be_stable": true, "transition_levels": [{"charges": "0/-1", "above_valence_band_eV": null, "below_conduction_band_eV": null}], "formation_energy_with_fermi_level_at_valence_band_top_eV": {"+1": 1.9, "0": null, "-1": 2.02}, "formation_energy_with_fermi_level_in_mid_gap_eV": 0.39, "growth_for_these_energies": {"favours_the_defect": "most", "chemical_potentials_from_elements_at_0_K_eV": {"Mg": -3.32, "Ga": -2.29}, "in_equilibrium_with": ["the phases into which the crystal would decompose, in its place", "solid MgS from the Materials Project", "solid AgGaS₂ from the Materials Project", "solid AgS₂ (structure by analogy)", "solid Ag₂S from the Materials Project"]}, "opposite_growth": {"chemical_potentials_from_elements_at_0_K_eV": {"Mg": -2.51, "Ga": -0.85}, "in_equilibrium_with": ["the phases into which the crystal would decompose, in its place", "elemental Ag", "solid MgS from the Materials Project", "solid AgGaS₂ from the Materials Project", "solid MgGa₂S₄ from the Materials Project"], "adds_to_formation_energy_eV": 0.64}}, "structure": {"cell": {"a": 5.737, "c": 10.749}, "sites": [["Ag", "2a", 0, 0, 0], ["Mg", "4d", 0, 0.5, 0.25], ["Ga", "2b", 0, 0, 0.5], ["S", "8i", 0.2285, 0.2285, 0.3763]], "relaxed_in": "r²SCAN", "starting_structure": "a calculated one from the Alexandria database"}, "ground_state": {"method": "r²SCAN", "program": "our DFT code", "energy_above_hull_meV_per_atom": 12, "magnetic_order": "none"}, "notes_on_the_results": {"notes": ["Charges from +3 to −1 were calculated, in a supercell of 48 atoms whose images lie 10.5 Å apart. There, at one mean-value k-point, away from Γ, VASP relaxed 15 defect structures with PBEsol, and then, with r²SCAN, the best at each charge that the defect held. A relaxation stops, often at its first step in the second functional, once it is predicted to gain under 4 meV more in the first or 8 meV in the second, and that gain is counted. One that runs out of steps may have up to 50 meV left. The size correction (after Kumagai and Oba) uses a static permittivity of 7.3.", "Aligned by the mean electrostatic potential, HSE06's valence-band top lies 0.54 eV below r²SCAN's, and its conduction-band bottom 0.13 eV above r²SCAN's, whose gap is 2.60 eV with the supercell's settings. Unless it is said below, a deep level stays put while those edges move, so its depth changes by that edge's shift.", "The level (0/−1) isn't settled: at a charge of 0, the search for a trapped hole found only one that has at most a quarter of its orbital on any one atom, and whose depth this method can't give. Such a carrier can still be a small polaron that one atom shares with its neighbours. By r²SCAN or r²SCAN+rVV10, with the self-interaction taken out, most that we examined had over two thirds of their orbital on seven atoms. Whatever that state's energy, the charges +1 and −1 cross 0.06 eV above the valence-band top and 3.20 eV below the conduction-band bottom, so the acceptor level is at least that deep. It isn't known whether the defect can turn positive.", "At a charge of −1, it has 4 S at 2.40 Å, where Ga had 4 S at 2.28 Å.", "At a charge of +1 it or the atoms near it can rearrange, but the best such structure that was found misses being stable by 0.12 eV where it comes nearest: it has 4 S at 2.32 to 2.47 Å, where Ga had 4 S at 2.28 Å, and lies 0.5 Å off the site, and 2 S atoms have moved 0.8 to 1.0 Å off their sites, and two S have formed a bond of 2.13 Å.", "These energies put the crystal 12 meV per atom above its competing phases of other formulas, which is within the functional's error, so it is taken as level with them, which narrows the chemical potentials' range or fixes them.", "These further numbers aren't settled. A state at a charge of 0 isn't counted, since a carrier might trap itself more deeply. If it is counted, then by r²SCAN's own states, at +2, +1, 0 and −1, (0/−1) lies 0.25 eV above the valence-band top. A carrier in a wide orbital is counted from its band edge there, and moves with it from r²SCAN to HSE06. The energy of a hole in a wide orbital depends on the cell. At its one k-point, the perfect crystal's highest filled level lies 0.05 eV below the valence-band top. At a charge of 0 the search for a trapped hole found one that is bound by 0.79 eV, but only 24% of it lies on its leading atom. The distortion that traps the hole costs 0.22 eV, so that its light would peak at 2.26 eV.", "These numbers aren't settled, and are only for information. With the Fermi level at the valence-band top, the formation energy came out at 1.77 eV or less at a charge of 0. A bound isn't a run's energy, but that of the next charge with a weakly bound carrier added.", "With the Fermi level at the valence-band top, the formation energy is 2.35 eV at a charge of +2. By these runs that charge is never stable, and in a larger cell the defect may not keep it.", "With the Fermi level less than 1.24 eV below the conduction-band bottom its energy is below zero, so it would form until it had pushed the Fermi level back.", "Only the nearest neighbours are listed, so longer bonds may be left out. HSE06 often makes so wide a gap too narrow, by a few tenths of an eV or, in the widest, by over 2 eV, so levels may lie further from one edge or both than is given, and one just inside the true gap may be missed. The edges' error also passes into the formation energies of charged states, and of those with a shallow or localised carrier."]}, "run_times": {"this_property": ["Our DFT code, r²SCAN single point (8 atoms, 75 k-points): 8 s on 4 vCPUs (Intel Xeon Platinum 8488C).", "Our DFT code, HSE06 single point with band energies (8 atoms, 75 k-points, bands at 1 k-point): 30 s on 16 vCPUs (AMD EPYC).", "Our DFT code, r²SCAN single point with band energies (8 atoms, 5×5×5 k-mesh, bands at 4 k-points): 5 s on 4 vCPUs (Intel Xeon 6975P-C).", "Our DFT code, r²SCAN DFPT Γ-point phonons, permittivity and Born charges with their ground state (8 atoms, 5×5×5 k-mesh, further k-points of its own for the field's response): 43 s on 4 vCPUs (AMD EPYC 9R45).", "pydefect, finite-size charge corrections, 22 runs: 2 to 5 s each on 4 vCPUs, summing to 61 s.", "Its runs, timed or not, include those on the perfect crystal, and any on an element, but not those behind its hull of competing phases."]}}